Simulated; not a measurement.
{"formula": "Fe6Co2N", "space_group": "I4/mmm", "property": "magnetic ground state among collinear orders", "method": {"name": "r²SCAN", "program": "dft", "known_error": "On metals of V to Ni other than oxides and halides in our tests, it told rightly whether a magnet has a net moment or is an antiferromagnet in 82 of 96, made strong magnets' net moments 14% too large on average, and gave moments to 13 of 22 that have no magnetic order. Its competing phases and elements may have used any of our builds. Put on one zero, their energies agreed within 0.13 meV per atom in nine of ten, but about one magnetic run in fifty ended in another state."}, "notes": ["The moments are spins alone, and a site's is that within a sphere whose radius is about 0.4 of its atom's shortest bond.", "A label such as Fe1 counts that element's sites, in the structure's order.", "The polarisation is averaged over about 0.1 eV.", "Moments that are too large can reverse the polarisation's sign, as they do in iron.", "In our tests r²SCAN made most magnetic metals' net moments too large, a few by over half. A weak moment can be several times too large, and even a large one may not be real."], "caution": "Some of these results are doubtful; see the notes after them.", "values": {"magnetic_order": "ferromagnetic", "kind_of_order_is_decided_in_this_method": true, "net_moment_μB_per_formula_unit": 20.34, "magnetisation_T": 2.35, "site_moments_μB": {"Fe1": 2.4, "Fe2": 2.8, "Co": 2.06}, "spin_polarisation_at_fermi_level_percent": 3, "list_of_orders": [{"order": "parallel spins", "energy_meV_per_magnetic_atom": 0}, {"order": "spins opposed in none of the Fe1–Fe2 pairs at 2.43 Å, 1/4 of the Co–Fe2 pairs at 2.54 Å, half of the Fe1–Fe2 pairs at 2.68 Å, all of the Fe1–Fe1 pairs at 3.65 Å and all of the Fe2–Fe2 pairs at 3.94 Å", "energy_meV_per_magnetic_atom": 180}, {"order": "spins opposed in 1/4 of the Fe1–Fe2 pairs at 2.43 Å, 1/4 of the Co–Fe2 pairs at 2.54 Å, 1/4 of the Fe1–Fe2 pairs at 2.68 Å, none of the Fe1–Fe1 pairs at 3.65 Å and half of the Fe2–Fe2 pairs at 3.94 Å", "energy_meV_per_magnetic_atom": 186}, {"order": "Co opposed to Fe (spins opposed in none of the Fe1–Fe2 pairs at 2.43 Å, all of the Co–Fe2 pairs at 2.54 Å, none of the Fe1–Fe2 pairs at 2.68 Å, none of the Fe1–Fe1 pairs at 3.65 Å and none of the Fe2–Fe2 pairs at 3.94 Å) (1.6 μB on Co)", "energy_meV_per_magnetic_atom": 330}]}, "structure": {"cell": {"a": 5.746, "c": 6.107}, "sites": [["Fe", "4e", 0, 0, 0.2985], ["Fe", "8h", 0.2425, 0.2425, 0], ["Co", "4d", 0, 0.5, 0.25], ["N", "2a", 0, 0, 0]], "relaxed_in": "r²SCAN", "starting_structure": "a calculated one from the Open Quantum Materials Database"}, "ground_state": {"method": "r²SCAN", "program": "dft", "energy_above_hull_meV_per_atom": 67}, "notes_on_the_results": {"notes": ["By their coarse meshes of k-points, the list's energies can be several meV off.", "The pairs that N bridges at over 140° are Fe–N–Fe at 3.65 Å (180°) and 3.94 Å (180°).", "This is the lowest state found from 23 collinear starts. The list's distances and energies, per Fe or Co atom, are from rougher runs with fewer k-points, on the structure relaxed from parallel spins. With the two compared states relaxed and with the full k-points, the best other state lies 149 meV per Fe or Co atom higher. The list leaves out further states, from +216 up."]}}